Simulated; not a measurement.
{"material": "amorphous Ba₀.₈Ti₀.₂O₁.₂ on 4H-SiC", "family": "amorphous insulators on GaN and silicon carbide", "design": {"channel": "4H-SiC", "host": "Ba", "guest": "Ti", "share": 0.2, "nitrogen": 0}, "what": "one cell of amorphous Ba₀.₈Ti₀.₂O₁.₂", "formula": "Ba32Ti8O48", "method": "Quenched from the melt with the learned potential PET-MAD, which also gave the vibrations, and relaxed with its cell in r²SCAN (our DFT code). The gap with vibrations is from one snapshot, so its difference from the gap at rest is noisy. A gap is at Γ. It passes over one filled level for every 20 anions, and up to as many empty ones that are spread over fewer than ten atoms. The optical permittivity is from r²SCAN in VASP.", "check_against_measurements": {"summary": "Barriers for holes were compared with 18 photoemission values from three groups, mostly of simple oxides on GaN. A change of insulator within one group's values was 0.63 eV off, against 1.03 eV for predicting no change, but among the metal oxides alone it was hardly better than predicting no change. Barriers for electrons failed the same check (1.6 eV off, no better than no change), and oxynitrides, the interface's own dipole and the other properties are unchecked.", "properties": {"barrier for holes": {"bar": "missed, with an error in a change of 0.63 eV, where 0.5 was allowed and predicting no change gives 1.03", "least_change_taken_as_resolved": "0.65 eV"}}, "failed": {"barrier for electrons": "an error in a change of 1.63 eV, against a bar of 0.50 and 1.60 for predicting no change"}}, "known_limit": "Against 12 measured cases on GaN and SiC, ten of this method's conduction edges were within about 0.8 eV, as often high as low. MgO's was about 3 eV too low, and that of an oxide of Al and Ti 1.5 eV too high. So a change in the barrier for electrons between insulators was no better than predicting none.", "caveats": ["By our own rule, a cell is partly crystallised if its cations' strongest Bragg peak is over half a perfect crystal's. Glassy ones have 0.15 to 0.4 of it, and some lie between.", "The hybrid's gaps of these glasses can miss those of real films by about 2 eV either way. Silica's is 9.9 eV against a measured 8.9 (Afanas'ev and Stesmans, 2000), and MgO's barriers on GaN are 2.3 eV for holes and 0.1 for electrons, against a measured 1.2 and 2.8 (Supardan and colleagues, 2019)."], "quench_ps": 13.8, "partly_crystallised": false, "density_g_cm3": 4.77, "optical_permittivity_zz": 3.434, "gap_ev": {"r2scan": 2.412, "hse06": 3.265, "dielectric_dependent_pbe0": 4.311, "dielectric_dependent_pbe0_with_vibrations": 4.186}, "cations": {"Ba": {"anions_around": 5.375, "median_bond_angstrom": 2.709}, "Ti": {"anions_around": 4.0, "median_bond_angstrom": 1.822}}, "largest_force_left_ev_angstrom": 0.06, "structure_from_learned_potential": {"lattice_angstrom": [[12.501, 0.0, 0.0], [0.0, 12.501, 0.0], [0.0, 0.0, 12.501]], "sites_fractional": [["O", 0.0956, 0.6079, 0.3388], ["O", 0.8914, 0.5311, 0.5953], ["O", 0.5938, 0.6751, 0.6185], ["Ba", 0.2804, 0.3829, 0.7209], ["O", 0.38, 0.7529, 0.4276], ["Ba", 0.008, 0.6896, 0.9818], ["O", 0.4405, 0.6428, 0.8062], ["O", 0.2336, 0.9423, 0.8697], ["Ti", 0.471, 0.491, 0.2446], ["Ba", 0.2624, 0.6796, 0.2609], ["O", 0.215, 0.0993, 0.1272], ["Ti", 0.0935, 0.1793, 0.6564], ["O", 0.5305, 0.863, 0.7632], ["Ba", 0.2601, 0.7405, 0.8121], ["O", 0.7344, 0.4959, 0.0801], ["Ba", 0.5718, 0.5227, 0.9421], ["Ti", 0.0735, 0.3773, 0.0036], ["O", 0.1792, 0.8441, 0.3762], ["Ba", 0.4193, 0.205, 0.5], ["Ba", 0.0838, 0.6499, 0.574], ["O", 0.45, 0.3778, 0.6014], ["O", 0.9673, 0.961, 0.2459], ["O", 0.0183, 0.9119, 0.0121], ["O", 0.5789, 0.5407, 0.3268], ["O", 0.9532, 0.469, 0.0034], ["Ba", 0.6829, 0.688, 0.2049], ["O", 0.3393, 0.9774, 0.4864], ["Ba", 0.5551, 0.8838, 0.4328], ["O", 0.0304, 0.2393, 0.9962], ["O", 0.4315, 0.3928, 0.8822], ["O", 0.5033, 0.1348, 0.6855], ["Ba", 0.96, 0.4724, 0.7667], ["O", 0.7909, 0.1647, 0.336], ["Ba", 0.2126, 0.9077, 0.0681], ["Ba", 0.8753, 0.1324, 0.9022], ["Ti", 0.9152, 0.9215, 0.1136], ["O", 0.7715, 0.3775, 0.8739], ["O", 0.0486, 0.126, 0.528], ["Ba", 0.1945, 0.1397, 0.9114], ["Ti", 0.8155, 0.4019, 0.0076], ["O", 0.6314, 0.8815, 0.2477], ["Ba", 0.5645, 0.3119, 0.7418], ["Ba", 0.3128, 0.2655, 0.1786], ["Ba", 0.9661, 0.1881, 0.1999], ["O", 0.586, 0.1099, 0.4107], ["O", 0.8124, 0.2829, 0.0891], ["Ba", 0.1784, 0.4118, 0.4117], ["Ba", 0.1742, 0.0593, 0.363], ["Ba", 0.9622, 0.5123, 0.2311], ["O", 0.2664, 0.2326, 0.3624], ["Ba", 0.9125, 0.3198, 0.5086], ["Ba", 0.7079, 0.8595, 0.9465], ["Ba", 0.0294, 0.9025, 0.751], ["O", 0.2015, 0.6962, 0.0279], ["O", 0.776, 0.1505, 0.5686], ["Ba", 0.6668, 0.0159, 0.6861], ["O", 0.0405, 0.6871, 0.7873], ["Ba", 0.6591, 0.0618, 0.2081], ["Ba", 0.3607, 0.9956, 0.7049], ["Ti", 0.5524, 0.7192, 0.7523], ["Ba", 0.7166, 0.545, 0.4906], ["Ba", 0.3041, 0.5173, 0.9989], ["Ba", 0.4223, 0.5654, 0.5277], ["Ba", 0.804, 0.7539, 0.6582], ["O", 0.5063, 0.3548, 0.2066], ["O", 0.7244, 0.8946, 0.54], ["O", 0.6938, 0.334, 0.4577], ["Ba", 0.7024, 0.3687, 0.2511], ["O", 0.2362, 0.8112, 0.6181], ["Ba", 0.9682, 0.7679, 0.3549], ["O", 0.2329, 0.5198, 0.5818], ["O", 0.4631, 0.5752, 0.1251], ["O", 0.0333, 0.1118, 0.7731], ["O", 0.1485, 0.4151, 0.8895], ["Ba", 0.8861, 0.997, 0.4729], ["O", 0.9809, 0.3446, 0.3259], ["O", 0.8553, 0.7887, 0.107], ["O", 0.2356, 0.1728, 0.6848], ["O", 0.1578, 0.4043, 0.1161], ["Ti", 0.702, 0.1888, 0.4503], ["O", 0.3442, 0.4971, 0.3163], ["O", 0.8153, 0.0191, 0.0683], ["Ti", 0.2809, 0.8435, 0.4813], ["O", 0.6653, 0.6919, 0.843], ["O", 0.0578, 0.32, 0.6568], ["O", 0.8206, 0.9356, 0.8124], ["O", 0.8191, 0.6187, 0.3316], ["O", 0.9628, 0.8286, 0.5574]]}, "structure_after_r2scan": {"lattice_angstrom": [[12.721, -0.398, 0.292], [-0.398, 12.669, -0.203], [0.292, -0.203, 11.999]], "sites_fractional": [["O", 0.0968, 0.6069, 0.3483], ["O", 0.8966, 0.5062, 0.5949], ["O", 0.5982, 0.6573, 0.6368], ["Ba", 0.2838, 0.3851, 0.7228], ["O", 0.3756, 0.7564, 0.4207], ["Ba", 0.0183, 0.6902, 0.9966], ["O", 0.4258, 0.6216, 0.8108], ["O", 0.2292, 0.9474, 0.8485], ["Ti", 0.4741, 0.4884, 0.2531], ["Ba", 0.2642, 0.6658, 0.2498], ["O", 0.2332, 0.0977, 0.116], ["Ti", 0.0995, 0.1779, 0.6441], ["O", 0.4894, 0.8407, 0.7481], ["Ba", 0.2556, 0.7161, 0.7727], ["O", 0.7374, 0.4916, 0.0937], ["Ba", 0.585, 0.5082, 0.9446], ["Ti", 0.0786, 0.3839, 0.0115], ["O", 0.1868, 0.8428, 0.3451], ["Ba", 0.4171, 0.2117, 0.4759], ["Ba", 0.0667, 0.6455, 0.5632], ["O", 0.439, 0.385, 0.5869], ["O", 0.9793, 0.9755, 0.2575], ["O", 0.0399, 0.9053, 0.0172], ["O", 0.5795, 0.5395, 0.341], ["O", 0.9567, 0.4638, 0.0169], ["Ba", 0.6937, 0.6793, 0.217], ["O", 0.343, 0.9795, 0.4609], ["Ba", 0.5478, 0.8931, 0.4087], ["O", 0.0364, 0.245, 0.9993], ["O", 0.4332, 0.3841, 0.8862], ["O", 0.5081, 0.1416, 0.6617], ["Ba", 0.978, 0.4753, 0.7726], ["O", 0.7914, 0.1692, 0.3507], ["Ba", 0.2413, 0.9037, 0.0471], ["Ba", 0.8714, 0.1313, 0.8882], ["Ti", 0.9353, 0.9285, 0.1198], ["O", 0.7778, 0.3787, 0.8769], ["O", 0.0506, 0.1248, 0.5129], ["Ba", 0.1886, 0.1369, 0.9085], ["Ti", 0.8169, 0.3983, 0.017], ["O", 0.6294, 0.8891, 0.2046], ["Ba", 0.5643, 0.3177, 0.7169], ["Ba", 0.3135, 0.2775, 0.1595], ["Ba", 0.9622, 0.1928, 0.2071], ["O", 0.5843, 0.1053, 0.3964], ["O", 0.8028, 0.2794, 0.0977], ["Ba", 0.1753, 0.4029, 0.4239], ["Ba", 0.1776, 0.0568, 0.3367], ["Ba", 0.9625, 0.5059, 0.2495], ["O", 0.261, 0.2412, 0.3521], ["Ba", 0.9052, 0.3086, 0.5264], ["Ba", 0.7113, 0.8574, 0.9883], ["Ba", 0.0494, 0.8964, 0.7445], ["O", 0.21, 0.6983, 0.0315], ["O", 0.7616, 0.1397, 0.5853], ["Ba", 0.6371, 0.0026, 0.6975], ["O", 0.0392, 0.6878, 0.7925], ["Ba", 0.6722, 0.0761, 0.1965], ["Ba", 0.352, 0.9993, 0.685], ["Ti", 0.5365, 0.7099, 0.7665], ["Ba", 0.7218, 0.5384, 0.5104], ["Ba", 0.3178, 0.531, 0.9871], ["Ba", 0.4211, 0.5766, 0.5302], ["Ba", 0.7861, 0.7784, 0.6683], ["O", 0.5042, 0.3516, 0.2184], ["O", 0.706, 0.8955, 0.5336], ["O", 0.6804, 0.3215, 0.4841], ["Ba", 0.6918, 0.3649, 0.2689], ["O", 0.216, 0.8285, 0.6008], ["Ba", 0.9776, 0.7753, 0.3473], ["O", 0.229, 0.5529, 0.6217], ["O", 0.4758, 0.5673, 0.1285], ["O", 0.0345, 0.1067, 0.763], ["O", 0.152, 0.4311, 0.8922], ["Ba", 0.8797, 0.0005, 0.4787], ["O", 0.987, 0.3449, 0.3418], ["O", 0.8687, 0.7966, 0.127], ["O", 0.239, 0.1734, 0.6672], ["O", 0.1607, 0.415, 0.1258], ["Ti", 0.6924, 0.1795, 0.4659], ["O", 0.3471, 0.4974, 0.3257], ["O", 0.8446, 0.0241, 0.0738], ["Ti", 0.2762, 0.8486, 0.4599], ["O", 0.6394, 0.7045, 0.8686], ["O", 0.0711, 0.3175, 0.651], ["O", 0.791, 0.9477, 0.8177], ["O", 0.8221, 0.6199, 0.3442], ["O", 0.9523, 0.8277, 0.5547]]}, "run_times": ["r²SCAN and HSE06 on the channel's crystal in our DFT code (8 atoms): 8 s on 16 vCPUs (Intel Xeon).", "melt, quench and vibrations of the glass with PET-MAD, 6 runs (88 atoms): 567 to 1,671 s each on 4 vCPUs (AMD EPYC, Intel Xeon).", "r²SCAN relaxation of the glass in our DFT code, 6 runs (88 atoms): 471 to 1,022 s each on 16 vCPUs (Intel Xeon).", "levels of the glass in our DFT code, once with HSE06 and twice with dielectric-dependent PBE0, 6 runs (88 atoms): 453 to 738 s each on 16 vCPUs (Intel Xeon).", "melt and quench of the insulator on the channel with PET-MAD, 10 runs (268 atoms): 970 to 1,612 s each on 16 vCPUs (AMD EPYC).", "r²SCAN relaxation of the stack in our DFT code, 10 runs (364 atoms): 248 to 932 s each on 16 vCPUs (AMD EPYC, Intel Xeon)."]}